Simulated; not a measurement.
{"formula": "C9H4N2O4Pb", "space_group": "P2_1/c", "property": "relaxed structure and formation energy", "method": {"name": "r²SCAN+rVV10", "program": "our DFT code", "known_error": "On molecular and organic crystals with hydrogen in our tests, none with a Hubbard U, it put 14 formation energies 0.1 eV per atom below their measured enthalpies, and made volumes 5% too small, on average. Its competing phases and elements may have used any of our builds. Put on one zero, their energies agreed within 0.13 meV per atom in nine of ten, but about one magnetic run in fifty ended in another state."}, "notes": ["The values with spin–orbit coupling rest on a further run, with no atom moved. All the others leave it out. In our tests on six compounds, our DFT code and VASP differed by 0.01 eV per atom on average in the coupling's effect on the formation energy.", "The hull is built from a list of measured and predicted phases of these elements, in the same method. Most of those were relaxed by a learned potential and then loosely by DFT, which in a few left the potential's cell as it was.", "Without spin–orbit coupling, which lowers free atoms of Tl, Pb, Bi and Po, the cohesive energy is too high.", "The formation energy leaves out zero-point energy, which matters with so much hydrogen, and in our tests those of compounds rich in N–H bonds lay 0.06 to 0.19 eV per atom below their measured enthalpies.", "An organic compound can lie far above the hull and still keep, since its bonds change only over high barriers.", "The groups are judged by their atoms' distances, and leave out bonds to metals.", "A label such as C1 counts that element's sites, in the structure's order.", "The formation energy is relative to fcc Pb, graphite, O₂ molecules, N₂ molecules and H₂ molecules.", "Our list of phases has no other structure of this formula, so none was compared.", "The gap in r²SCAN+rVV10 is typically 20 to 30% too narrow, by our tests."], "structure": {"cell": {"a": 13.052, "b": 9.532, "c": 6.658, "beta": 100.77}, "sites": [["Pb", "4e", 0.1232, 0.1303, 0.1776], ["C", "4e", 0.1018, 0.0239, 0.6944], ["C", "4e", 0.171, 0.7202, 0.2277], ["C", "4e", 0.1912, 0.5773, 0.2378], ["C", "4e", 0.2562, 0.6893, 0.761], ["C", "4e", 0.2944, 0.5246, 0.2864], ["C", "4e", 0.3135, 0.1289, 0.8272], ["C", "4e", 0.3586, 0.742, 0.8006], ["C", "4e", 0.3615, 0.512, 0.799], ["C", "4e", 0.3793, 0.6153, 0.3159], ["O", "4e", 0.0401, 0.0286, 0.8203], ["O", "4e", 0.0923, 0.1003, 0.538], ["O", "4e", 0.2421, 0.1972, 0.8946], ["O", "4e", 0.3974, 0.1819, 0.8017], ["N", "4e", 0.2611, 0.5446, 0.7625], ["N", "4e", 0.4232, 0.6265, 0.8249], ["H", "4e", 0.0918, 0.7605, 0.1937], ["H", "4e", 0.3903, 0.0952, 0.3075], ["H", "4e", 0.4581, 0.5758, 0.3592], ["H", "4e", 0.5014, 0.6305, 0.8153]], "relaxed_in": "r²SCAN+rVV10", "before_relaxation": {"source": "a measured one from the Crystallography Open Database", "space_group": "P2_1/c", "cell": {"a": 13.127, "b": 9.557, "c": 6.756, "beta": 99.59}, "sites": [["Pb", "4e", 0.1238, 0.1278, 0.1781], ["C", "4e", 0.1, 0.0282, 0.6935], ["C", "4e", 0.1729, 0.7152, 0.2241], ["C", "4e", 0.1901, 0.5717, 0.2362], ["C", "4e", 0.256, 0.6928, 0.7539], ["C", "4e", 0.2904, 0.5203, 0.2783], ["C", "4e", 0.3123, 0.1314, 0.8226], ["C", "4e", 0.3564, 0.7442, 0.7959], ["C", "4e", 0.3566, 0.5156, 0.7927], ["C", "4e", 0.3736, 0.6123, 0.3081], ["O", "4e", 0.0389, 0.0325, 0.8196], ["O", "4e", 0.0921, 0.1031, 0.5387], ["O", "4e", 0.2406, 0.2011, 0.8876], ["O", "4e", 0.3944, 0.1832, 0.7949], ["N", "4e", 0.2597, 0.5477, 0.756], ["N", "4e", 0.4199, 0.6307, 0.8195], ["H", "4e", 0.1058, 0.7496, 0.1959], ["H", "4e", 0.381, 0.0759, 0.3003], ["H", "4e", 0.4407, 0.5779, 0.3363], ["H", "4e", 0.4863, 0.631, 0.8459]]}}, "values": {"formation_energy_eV_per_atom": -0.444, "energy_above_hull_meV_per_atom": 168, "cohesive_energy_eV_per_atom": 5.59, "band_gap_eV": 3.32, "gap_is_direct": true, "least_direct_gap_eV": 3.32, "density_g_per_cm3": 3.36, "volume_Å3_per_atom": 10.17, "magnetic_order": "none", "formation_energy_with_spin_orbit_eV_per_atom": -0.427, "band_gap_with_spin_orbit_eV": 3.27, "least_direct_gap_with_spin_orbit_eV": 3.27, "covalent_groups_of_non_metals_per_formula_unit": {"C9H4N2O4": 1}, "dimensions_of_bonding": 2, "is_polar": false, "nearest_neighbours_Å": {"N–H": 1.04, "C–H": 1.08, "C–O": 1.25, "C–N": 1.32, "C–C": 1.39, "Pb–N": 2.44}, "neighbours": {"Pb": "1 N at 2.44 Å and 6 O at 2.52 to 2.73 Å", "C1 and C6": "2 O at 1.25 to 1.28 Å (123 to 124° apart) and 1 C at 1.50 Å", "C2 and C9": "1 H at 1.08 to 1.09 Å and 2 C at 1.39 Å (C–C–C 117°)", "C3 and C5": "3 C at 1.39 to 1.50 Å", "C4 and C7": "1 N at 1.38 Å and 2 C at 1.39 to 1.41 Å", "C8": "1 H at 1.09 Å and 2 N at 1.32 and 1.35 Å (N–C–N 112°)", "O1, O2 and O3": "1 C at 1.26 to 1.28 Å and 2 Pb at 2.52 to 2.73 Å", "O4": "1 C at 1.25 Å", "N1": "2 C at 1.32 and 1.38 Å (106° apart) and 1 Pb at 2.44 Å", "N2": "1 H at 1.04 Å and 2 C at 1.35 and 1.38 Å (C–N–C 107°)", "H1, H2 and H3": "1 C at 1.08 to 1.09 Å", "H4": "1 N at 1.04 Å, facing 1 O at 1.72 Å (N–H···O 152°)"}, "lowest_mixture_of_other_formulas": [{"formula": "C", "share_of_atoms": 0.35}, {"formula": "NH4CH2O2N", "space_group": "Ibam", "share_of_atoms": 0.275, "formation_energy_eV_per_atom": -0.731, "structure_is_from": "the Materials Project"}, {"formula": "PbCO3", "space_group": "Pnma", "share_of_atoms": 0.25, "formation_energy_eV_per_atom": -1.531, "structure_is_from": "the Materials Project"}, {"formula": "C3H6N6", "space_group": "P2_1/c", "share_of_atoms": 0.125, "formation_energy_eV_per_atom": -0.23}], "energy_above_that_mixture_meV_per_atom": 168}, "measured": ["Measured at an unlisted temperature: a = 13.127 Å, b = 9.557 Å, c = 6.756 Å and β = 99.59° (Chen et al., Acta Crystallographica E, 2011; COD 2230324). The relaxed volume is 2.6% smaller. In the measured cell, the relaxed fractional coordinates put every atom but H within 0.09 Å of its measured place, and every H within 0.31 Å. A measured place of H is often rough, above all where it was found with X-rays, which hardly see H and put it too near the atom that it is bonded to."], "notes_on_the_results": {"notes": ["DFT reaches this structure both by itself and after a learned potential has taken the relaxation's first steps. No distortion of lower symmetry was looked for, except any that an order of spins or orbitals brings, so the crystal may be unstable against one.", "Through its 6 O and 1 N, Pb shares edges with 3 Pb. That count leaves out C.", "The strongest bonds, judged by their lengths, form layers, and the shortest contact between those is O–H at 1.72 Å. Between atoms other than H it is O–N at 2.69 Å.", "No moments survive from a start with parallel spins.", "The band gap is direct, at Γ. The conduction bands are as low at a point near k = (0.5, 0.17, 0), to within 0.01 eV. Here k is in the reciprocal axes of the conventional cell."]}, "run_times": {"relaxation_and_ground_state": ["The learned potential PET-MAD, first guess at the structure, which DFT may not use (80 atoms): 50 s on 4 vCPUs (AMD EPYC).", "Our DFT code, r²SCAN+rVV10 single point, 3 runs (80 atoms, 12 k-points): from 10 s to 19 s (spin-polarised) on 16 vCPUs (AMD EPYC), summing to 47 s.", "Our DFT code, r²SCAN+rVV10 relaxation, 4 runs (80 atoms): from 18 s (12 k-points, 7 steps) to 35 s (12 k-points, 12 steps) on 16 vCPUs, summing to 1.8 min.", "Our DFT code, r²SCAN+rVV10 single point with band energies, 2 runs (80 atoms, 16 k-points): 20 s (bands at 19 k-points) and 39 s (bands at 62 k-points) on 16 vCPUs (AMD EPYC).", "Our DFT code, r²SCAN+rVV10+SOC single point with band energies (80 atoms, 12 k-points, bands at 13 k-points): 75 s on 16 vCPUs (AMD EPYC).", "Together these used 81 vCPU-minutes."]}}